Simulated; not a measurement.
{"kind": "a ferroelectric domain wall's energy and its barrier to moving", "material": "ZnO", "phase": "wurtzite (P6₃mc), whose non-polar parent has flat hexagonal layers. That phase is assumed, and needn't be the stable one, nor switch in practice", "condition": "a bulk crystal strained across its polar axis, by +2% in both directions, with c relaxed, as in a film", "wall": "180° wall on (21-30), an IDB* with a kink every 2½ cells, whose step moves those kinks", "method": "Plane-wave PAW DFT at 0 K, with no applied field and no zero-point energy, in our DFT code, whose builds are named with the runs below. The main method is r²SCAN+rVV10, on whose forces the structures were relaxed. The periodic cell has 108 sites and two walls, and is 29 Å long. Its first two vectors are the single domain's, and its third was free, under that domain's own stress, so that the energies are enthalpies. The two domains were joined at a plane and relaxed, from 3 starts. The learned potential PET-MAD then relaxed 15 shaken or shifted copies of one wall, and DFT tried 1 of the other forms that it found. The step is a climbing elastic band of 7 images, on which one wall moves by 1.08 Å to its next like place, everywhere at once. PET-MAD relaxed 4 starting paths, and DFT 2 of them, with steps that the potential proposed. All that was done again in r²SCAN and PBEsol, each from its own relaxed crystal. The values in LDA and HSE06 are single points on the main method's structures, stretched to each one's own lattice, which tend to agree better than separate relaxations would. Our DFT code's energies are on a 4×2×1 k-mesh through Γ, where the relaxations had it shifted, at a cutoff of 540 eV (510 in HSE06). Its search for lower electronic states was on for each of those points, which were closed shells, without spin. A real wall moves far more easily, by small nuclei and with the help of heat.", "numerical_checks": "In a few early wurtzites and PbTiO₃, VASP's wall energies and barriers on the same structures lay within 3% of these. In 19 walls a search three times as wide changed no energy by over 0.1%, and lowered no barrier by over 3.4 mJ/m² (7%). In short cells of 17 wurtzites and PbTiO₃ the RPA's wall energies lay 3 to 14% over r²SCAN's, and its barriers within 9%. In AgI, CuI and CuBr its energies were 25 to 290% higher, and its barriers up to 41%. In nine fluorites its energies lay within 3%, but for the Pbca wall's, which were about 10 mJ/m² (35 to 71%) lower, and its barriers were up to 54% higher. In longer cells GaN's values moved by under 1%, and the energy and barrier of PbTiO₃'s 90° wall by 1.5 and 11%.", "series": ["The 180° wall on (21-30), an IDB* with a kink every 2½ cells, whose step moves those kinks, in bulk ZnO that is strained across its polar axis, changing the biaxial strain"], "lab_check": "No measured barrier or binding energy was found, nor any directly measured wall energy, so those are unchecked. The main method met five of six marks on walls' structure and gap, which were set beforehand. At GaN's (10-10) wall one domain's Ga layers lie 7.5 pm along c from the other's N layers, against a measured 8 ± 1 (7% less), and the wall expands by 4.7 pm, against 0 ± 4, which is the miss (1.7% of the planes' spacing; Labat et al., doi:10.1021/acsnano.5b03857). That plane is lower than (11-20), as is seen. The gap there is unchanged within 0.4%, where luminescence suggests a fall of 0.55% (arXiv:1607.04036). That met its mark only barely, so small changes of a gap shouldn't be trusted. In GaN with 31% Sc, the steps between facing columns are 2% larger for the metals, and 15% smaller for N, than those imaged in a film that its authors modelled at that share (arXiv:2312.08645).", "wall_energy_mJ_per_m2": {"r²SCAN+rVV10": 177.9, "r²SCAN": 163.1, "PBEsol": 157.9, "LDA": 182.7, "HSE06": 144.5}, "barrier_to_one_step_mJ_per_m2": {"r²SCAN+rVV10": 64.5, "r²SCAN": 64.9, "PBEsol": 64.7, "LDA": 71.1, "HSE06": 66.2}, "agreement": "The methods agree on the sign of the wall's energy, and span 21% of the largest value. The methods agree on the sign of the barrier, and span 9% of the largest value.", "frame": "The wall lies in the xy plane, with the domain A above it and B below, and a step moves it upwards, so that B grows. From the non-polar parent, A's cations are shifted against its anions towards +x, and B's towards −x, and at a 90° wall both towards +z as well. A row is a line of atoms along x.", "in_r²SCAN+rVV10": {"single_domain": {"lattice_Å": {"a": 3.29, "c": 5.081}, "tensile_stress_GPa": {"a": 4.2, "c": 0.0}, "change_of_polarisation_as_the_wall_passes_by_Berry_phases_µC_per_cm2": 152.5}, "expansion_across_the_wall_pm": 6, "offset_of_A's_cation_lattice_from_B's_along_x_and_y_pm": [62, 0], "rows_across_the_wall": {"columns": "element, height above the wall (Å), shift along x (Å) from the middle of its three anions in the basal plane and the two along c", "rows": ["Zn -6.8 -0.554", "Zn -6.1 -0.554", "Zn -5.7 -0.554", "Zn -5.0 -0.553", "Zn -4.7 -0.555", "Zn -3.9 -0.555", "Zn -3.6 -0.556", "Zn -2.9 -0.547", "Zn -2.5 -0.548", "Zn -1.8 -0.540", "Zn -1.4 -0.418", "Zn -0.7 -0.409", "Zn -0.4 -0.409", "Zn 0.4 0.409", "Zn 0.7 0.409", "Zn 1.4 0.418", "Zn 1.8 0.540", "Zn 2.5 0.548", "Zn 2.9 0.547", "Zn 3.6 0.556", "Zn 3.9 0.555", "Zn 4.7 0.555", "Zn 5.0 0.553", "Zn 5.7 0.554", "Zn 6.1 0.554", "Zn 6.8 0.554", "Zn 7.2 0.554"]}, "bonds_and_charges": {"about": "An ion's neighbours are the counter-ions within 1.27 times the mean of its three shortest bonds.", "in_a_domain": {"Zn": {"ions_by_number_of_neighbours": {"4": 2}, "shortest_mean_longest_bond_Å": [1.979, 1.981, 1.987], "least_and_most_Bader_charge": [1.29, 1.29]}, "O": {"least_and_most_Bader_charge": [-1.29, -1.29]}}, "within_2.9_Å_of_the_wall": {"Zn": {"ions_by_number_of_neighbours": {"4": 12}, "shortest_mean_longest_bond_Å": [1.949, 1.981, 2.045], "least_and_most_Bader_charge": [1.29, 1.29]}, "O": {"least_and_most_Bader_charge": [-1.29, -1.29]}}, "the_same_at_the_top_of_the_step": {"Zn": {"ions_by_number_of_neighbours": {"4": 10}, "shortest_mean_longest_bond_Å": [1.937, 1.99, 2.384], "least_and_most_Bader_charge": [1.29, 1.3]}, "O": {"least_and_most_Bader_charge": [-1.3, -1.29]}}}, "step": {"wall's_area_in_the_cell_Å2": 44.2, "images'_energies_meV": [0, 63, 171, 178, 178, 147, 71, 27, 0], "share_of_the_step's_dipole_by_formal_charges": [0.0, 0.13, 0.53, 0.62, 0.63, 0.75, 0.86, 0.92, 1.0], "furthest_move": "Zn, by 0.54 Å"}}, "in_r²SCAN": {"lattice_Å": {"a": 3.3, "c": 5.1}, "tensile_stress_GPa": {"a": 4.2, "c": 0.0}, "change_of_polarisation_as_the_wall_passes_by_Berry_phases_µC_per_cm2": 152.3}, "in_PBEsol": {"lattice_Å": {"a": 3.294, "c": 5.104}, "tensile_stress_GPa": {"a": 4.1, "c": 0.0}, "change_of_polarisation_as_the_wall_passes_by_Berry_phases_µC_per_cm2": 153.9}, "band_edges": {"about": "On the k-mesh, with the potentials lined up in the middles of the domains.", "r²SCAN+rVV10": {"gap_of_a_single_domain_eV": 1.229, "gap_of_the_cell_with_walls_eV": 1.224, "shifts_of_its_valence_and_conduction_edges_eV": [0.02, 0.02]}, "HSE06": {"gap_of_a_single_domain_eV": 2.518, "gap_of_the_cell_with_walls_eV": 2.52, "shifts_of_its_valence_and_conduction_edges_eV": [0.02, 0.02]}}, "structure_in_r²SCAN+rVV10": {"about": "The atoms within 5.5 Å of the plane where the domains were joined, in Å.", "cell": [[5.081, 0.0, 0.0], [0.0, 8.706, 0.0], [0.0, 3.105, 29.208]], "atoms": ["Zn -0.312 0.000 -5.053", "O 2.781 -0.001 -5.055", "Zn 2.226 1.865 -4.703", "O 0.241 1.867 -4.698", "Zn -0.313 5.599 -3.981", "O 2.781 5.594 -3.981", "Zn 2.226 7.457 -3.624", "O 0.241 7.462 -3.617", "Zn -0.308 2.488 -2.898", "O 2.784 2.489 -2.908", "Zn 2.231 4.351 -2.540", "O 0.243 4.354 -2.545", "Zn -0.305 8.089 -1.815", "O 2.785 8.080 -1.827", "Zn 2.263 1.236 -1.492", "O 0.222 1.243 -1.475", "Zn -0.272 4.998 -0.762", "O 2.763 4.980 -0.756", "Zn 2.269 6.832 -0.399", "O 0.224 6.846 -0.387", "Zn 0.267 1.874 0.402", "O 2.312 1.860 0.389", "Zn 2.808 3.708 0.764", "O -0.228 3.725 0.757", "Zn 0.272 7.469 1.494", "O 2.313 7.463 1.478", "Zn 2.840 0.617 1.817", "O -0.250 0.625 1.829", "Zn 0.304 4.355 2.541", "O 2.292 4.352 2.546", "Zn 2.843 6.217 2.901", "O -0.249 6.217 2.911", "Zn 0.309 1.248 3.626", "O 2.295 1.243 3.620", "Zn 2.849 3.107 3.982", "O -0.246 3.112 3.982", "Zn 0.309 6.840 4.706", "O 2.295 6.838 4.701", "Zn 2.847 8.705 5.055", "O -0.246 8.706 5.058"]}, "run_times": ["r²SCAN+rVV10 relaxation of the unit cell in our DFT code, with starts or steps proposed by the learned potential PET-MAD, and its Berry phases, 2 runs (4 atoms): 22 to 25 s each on 8 vCPUs (AMD EPYC).", "r²SCAN+rVV10 relaxations and elastic bands of a clean wall in our DFT code, with starts or steps proposed by the learned potential PET-MAD (108 atoms): 1,606 s on 8 vCPUs (AMD EPYC).", "r²SCAN+rVV10 single points in our DFT code, with a search for lower electronic states (108 atoms): 109 s on 8 vCPUs (AMD EPYC).", "LDA relaxation of the unit cell in our DFT code, with starts or steps proposed by the learned potential PET-MAD, and its Berry phases, 2 runs (4 atoms): 22 to 30 s each on 8 vCPUs (AMD EPYC).", "LDA single points in our DFT code, with a search for lower electronic states (108 atoms): 74 s on 8 vCPUs (AMD EPYC).", "HSE06 relaxation of the unit cell in our DFT code, with starts or steps proposed by the learned potential PET-MAD, 2 runs (4 atoms): 25 to 57 s each on 8 vCPUs (AMD EPYC).", "HSE06 single points in our DFT code, with a search for lower electronic states (108 atoms): 41 s on one H200.", "r²SCAN relaxation of the unit cell in our DFT code, with starts or steps proposed by the learned potential PET-MAD, and its Berry phases, 2 runs (4 atoms): 22 to 23 s each on 8 vCPUs (AMD EPYC).", "r²SCAN relaxations and elastic bands of a clean wall in our DFT code, with starts or steps proposed by the learned potential PET-MAD (108 atoms): 2,033 s on 8 vCPUs (AMD EPYC).", "r²SCAN single points in our DFT code, with a search for lower electronic states (108 atoms): 95 s on 8 vCPUs (AMD EPYC).", "PBEsol relaxation of the unit cell in our DFT code, with starts or steps proposed by the learned potential PET-MAD, and its Berry phases, 2 runs (4 atoms): 19 to 22 s each on 8 vCPUs (AMD EPYC).", "PBEsol relaxations and elastic bands of a clean wall in our DFT code, with starts or steps proposed by the learned potential PET-MAD (108 atoms): 1,404 s on 8 vCPUs (AMD EPYC).", "PBEsol single points in our DFT code, with a search for lower electronic states (108 atoms): 78 s on 8 vCPUs (AMD EPYC)."]}